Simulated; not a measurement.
{"formula": "ZrTi3Te8", "space_group": "R-3m", "property": "relaxed structure and formation energy", "method": {"name": "r²SCAN+rVV10", "program": "dft", "known_error": "On layered crystals in our tests, it missed measured formation enthalpies by 0.08 eV per atom and volumes by 1.9% on average. Its competing phases and elements may have used any of our builds. Put on one zero, their energies agreed within 0.13 meV per atom in nine of ten, but about one magnetic run in fifty ended in another state."}, "notes": ["A learned potential took the relaxation's first steps, and DFT finished it. No distortion of lower symmetry was looked for, except any that an order of spins or orbitals brings, so the crystal may be unstable against one.", "The values with spin–orbit coupling rest on a further run, with no atom moved. All the others leave it out.", "The hull is built from a list of measured and predicted phases of these elements, in the same method. Most of those were relaxed by a learned potential and then loosely by DFT, which in a few left the potential's cell as it was.", "In our tests the cohesive energies of 22 transition metals missed by 0.4 eV per atom on average, and a compound carries its elements' errors in proportion.", "The states at the Fermi level are averaged over about 0.1 eV.", "A label such as Te1 counts that element's sites, in the structure's order.", "The formation energy is relative to ω-Zr (lower in r²SCAN+rVV10 than its usual form), ω-Ti (lower in r²SCAN+rVV10 than its usual form) and trigonal Te.", "Our list of phases has no other structure of this formula, so none was compared."], "structure": {"cell": {"a": 7.647, "c": 20.774}, "sites": [["Zr", "3a", 0, 0, 0], ["Ti", "9e", 0.5, 0, 0], ["Te", "6c", 0, 0, 0.2521], ["Te", "18h", 0.1614, 0.8386, 0.5828]], "relaxed_in": "r²SCAN+rVV10", "before_relaxation": {"source": "a calculated one from the Alexandria database", "space_group": "R-3m", "cell": {"a": 7.603, "c": 21.961}, "sites": [["Zr", "3a", 0, 0, 0], ["Ti", "9e", 0.5, 0, 0], ["Te", "6c", 0, 0, 0.255], ["Te", "18h", 0.1612, 0.8388, 0.5855]]}}, "values": {"formation_energy_eV_per_atom": -0.863, "energy_above_hull_meV_per_atom": 24, "cohesive_energy_eV_per_atom": 4.26, "band_gap_eV": 0.0, "states_at_fermi_level_per_eV_per_atom": 0.37, "unenhanced_sommerfeld_coefficient_mJ_per_K2_per_mol_of_atoms": 0.86, "density_g_per_cm3": 5.95, "volume_Å3_per_atom": 29.22, "magnetic_order": "none", "formation_energy_with_spin_orbit_eV_per_atom": -0.859, "band_gap_with_spin_orbit_eV": 0.0, "states_at_fermi_level_with_spin_orbit_per_eV_per_atom": 0.37, "dimensions_of_bonding": 2, "is_polar": false, "nearest_neighbours_Å": {"Ti–Te": 2.78, "Zr–Te": 2.87}, "neighbours": {"Zr": "6 Te at 2.87 Å [ZrTe₆ octahedron, angles 87 to 93°]", "Ti": "6 Te at 2.78 Å [TiTe₆ octahedron, angles 83 to 97°]", "Te1": "3 Ti at 2.78 Å", "Te2": "2 Ti at 2.78 Å and 1 Zr at 2.87 Å"}, "shortest_distances_of_other_pairs_Å": {"Zr–Ti": 3.82, "Ti–Ti": 3.82}, "lowest_mixture_of_other_formulas": [{"formula": "TiTe2", "space_group": "P-3m1", "share_of_atoms": 0.75, "formation_energy_eV_per_atom": -0.83, "structure_is_from": "the Materials Project"}, {"formula": "ZrTe2", "space_group": "P-3m1", "share_of_atoms": 0.25, "formation_energy_eV_per_atom": -1.057, "structure_is_from": "the Materials Project"}], "energy_above_that_mixture_meV_per_atom": 24}, "notes_on_the_results": {"notes": ["Through its 6 Te, Zr shares edges with 6 Ti. Through its 6 Te, Ti shares edges with 2 Zr and 4 Ti.", "The strongest bonds, judged by their lengths, form layers, and the shortest contact between those is Te–Te at 4.05 Å.", "The relaxed crystal is itself among the listed phases, one from Alexandria.", "No lower state came from starting with parallel or opposed spins. The first, coarse run had moments, which died in the relaxation."]}, "run_times": {"relaxation_and_ground_state": ["The learned potential PET-MAD, first guess at the structure, which DFT may not use (12 atoms): 13 s on 4 vCPUs (AMD EPYC).", "r²SCAN+rVV10 single point, 3 runs (12 atoms): from 16 s (3×3×3 k-mesh, spin-polarised) to 21 s (128 k-points, light settings) on 4 vCPUs (Intel Xeon), summing to 55 s.", "r²SCAN+rVV10 single point, 7 runs (spin-polarised, light settings): from 5 s (12 atoms, 100 k-points) to 53 s (24 atoms, 64 k-points) on 16 vCPUs, summing to 1.8 min.", "r²SCAN+rVV10 relaxation, 3 runs (12 atoms): from 11 s (320 k-points, 4 steps) to 35 s (5×5×5 k-mesh, spin-polarised, 6 steps) on 16 vCPUs, summing to 59 s.", "r²SCAN+rVV10 single point with band energies (12 atoms, 5×5×5 k-mesh, bands at 90 k-points): 10 s on 16 vCPUs (AMD EPYC).", "r²SCAN+rVV10 single point with density of states (12 atoms, 4×4×4 k-mesh, 8×8×8 k-mesh for the density of states): 7 s on 16 vCPUs (AMD EPYC).", "r²SCAN+rVV10+SOC single point with density of states (12 atoms, 4×4×4 k-mesh, 8×8×8 k-mesh for the density of states): 35 s on 16 vCPUs (Intel Xeon).", "Together these used 63 vCPU-minutes."]}}